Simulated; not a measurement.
{"formula": "BaAl(BO3)F2", "space_group": "P6_3/m", "property": "infrared spectrum", "method": {"name": "r²SCAN, from the harmonic vibrations at Γ and the Born charges", "program": "dft", "known_error": "In our tests of r²SCAN on 200 measured infrared and Raman lines of 41 crystals, half of the frequencies were within 1.6% and nine in ten within 7%, soft ones worst, but no intensity was compared with a measurement."}, "notes": ["By symmetry, the optical modes are 3Ag + 2E1g + 5E2g, seen in Raman spectra alone; 4Au + 5E1u, seen in infrared spectra alone; and 4Bg + 4Bu + 3E2u, seen in neither.", "Only a few kinds of bond are examined in naming a mode's motion, so it may also stretch others.", "The lines are at their harmonic, transverse frequencies. Stability away from Γ wasn't calculated. Intensities are areas, averaged over directions and for a mole of the formula as it's written. A relative one has the largest as 100, and is null where symmetry forbids the line. Brackets give the direction of the field that is absorbed. Only the main shares of the kinetic energy are given.", "The remaining notes are on the crystal's structure and ground state.", "The gap in r²SCAN is typically 20 to 30% too narrow, by our tests."], "values": {"infrared_active_lines": 9, "strongest_line_cm-1": 1288, "its_intensity_km_per_mol": 2423, "total_intensity_km_per_mol": 4779, "highest_polar_longitudinal_frequency_cm-1": 1383, "lines": [{"frequency_cm-1": 78, "symmetry": "E2u", "relative_intensity": null, "raman_active": false, "kinetic_energy": "Ba 95%"}, {"frequency_cm-1": 121, "symmetry": "E1u (⊥ c)", "relative_intensity": 10, "raman_active": false, "kinetic_energy": "Ba 47%, O 21%, F 17%"}, {"frequency_cm-1": 122, "symmetry": "E2g", "relative_intensity": null, "raman_active": true, "kinetic_energy": "O 47%, Al 24%, F 19%", "motion": "shifts BO₃ groups"}, {"frequency_cm-1": 127, "symmetry": "Au (∥ c)", "relative_intensity": 7, "raman_active": false, "kinetic_energy": "Ba 47%, O 25%, F 16%"}, {"frequency_cm-1": 130, "symmetry": "E2u", "relative_intensity": null, "raman_active": false, "kinetic_energy": "F 64%, O 31%"}, {"frequency_cm-1": 133, "symmetry": "Bu", "relative_intensity": null, "raman_active": false, "kinetic_energy": "Ba 98%"}, {"frequency_cm-1": 149, "symmetry": "Bg", "relative_intensity": null, "raman_active": false, "kinetic_energy": "O 35%, F 30%, Al 25%"}, {"frequency_cm-1": 156, "symmetry": "E1g", "relative_intensity": null, "raman_active": true, "kinetic_energy": "F 60%, O 40%"}, {"frequency_cm-1": 248, "symmetry": "E1u (⊥ c)", "relative_intensity": 4, "raman_active": false, "kinetic_energy": "F 66%, O 24%"}, {"frequency_cm-1": 272, "symmetry": "E2g", "relative_intensity": null, "raman_active": true, "kinetic_energy": "F 79%, O 16%"}, {"frequency_cm-1": 344, "symmetry": "E2u", "relative_intensity": null, "raman_active": false, "kinetic_energy": "O 68%, F 32%", "motion": "turns BO₃ groups"}, {"frequency_cm-1": 362, "symmetry": "Ag", "relative_intensity": null, "raman_active": true, "kinetic_energy": "F 60%, O 40%"}, {"frequency_cm-1": 365, "symmetry": "E1g", "relative_intensity": null, "raman_active": true, "kinetic_energy": "O 60%, F 40%", "motion": "turns BO₃ groups"}, {"frequency_cm-1": 371, "symmetry": "Bu", "relative_intensity": null, "raman_active": false, "kinetic_energy": "O 57%, F 42%", "motion": "turns BO₃ groups"}, {"frequency_cm-1": 375, "symmetry": "Au (∥ c)", "relative_intensity": 3, "raman_active": false, "kinetic_energy": "O 34%, Al 27%, F 25%"}, {"frequency_cm-1": 386, "symmetry": "Bg", "relative_intensity": null, "raman_active": false, "kinetic_energy": "O 36%, F 34%, B 18%"}, {"frequency_cm-1": 471, "symmetry": "Ag", "relative_intensity": null, "raman_active": true, "kinetic_energy": "O 60%, F 40%", "motion": "turns BO₃ groups"}, {"frequency_cm-1": 485, "symmetry": "Bu", "relative_intensity": null, "raman_active": false, "kinetic_energy": "F 56%, O 43%"}, {"frequency_cm-1": 502, "symmetry": "Au (∥ c)", "relative_intensity": 20, "raman_active": false, "kinetic_energy": "Al 56%, F 43%", "motion": "stretches Al–F"}, {"frequency_cm-1": 515, "symmetry": "E1u (⊥ c)", "relative_intensity": 30, "raman_active": false, "kinetic_energy": "Al 55%, O 38%"}, {"frequency_cm-1": 517, "symmetry": "E2g", "relative_intensity": null, "raman_active": true, "kinetic_energy": "Al 55%, O 38%"}, {"frequency_cm-1": 547, "symmetry": "Bg", "relative_intensity": null, "raman_active": false, "kinetic_energy": "Al 55%, F 35%", "motion": "stretches Al–F"}, {"frequency_cm-1": 703, "symmetry": "Au (∥ c)", "relative_intensity": 6, "raman_active": false, "kinetic_energy": "B 76%, O 23%", "motion": "bends BO₃ groups"}, {"frequency_cm-1": 745, "symmetry": "Bg", "relative_intensity": null, "raman_active": false, "kinetic_energy": "B 62%, O 28%", "motion": "bends BO₃ groups"}, {"frequency_cm-1": 746, "symmetry": "E1u (⊥ c)", "relative_intensity": 17, "raman_active": false, "kinetic_energy": "O 72%, Al 20%", "motion": "bends BO₃ groups"}, {"frequency_cm-1": 747, "symmetry": "E2g", "relative_intensity": null, "raman_active": true, "kinetic_energy": "O 72%, Al 20%", "motion": "bends BO₃ groups"}, {"frequency_cm-1": 987, "symmetry": "Ag", "relative_intensity": null, "raman_active": true, "kinetic_energy": "O 100%", "motion": "stretches B–O symmetrically"}, {"frequency_cm-1": 988, "symmetry": "Bu", "relative_intensity": null, "raman_active": false, "kinetic_energy": "O 100%", "motion": "stretches B–O symmetrically"}, {"frequency_cm-1": 1288, "symmetry": "E1u (⊥ c)", "relative_intensity": 100, "raman_active": false, "kinetic_energy": "B 73%, O 27%", "motion": "stretches B–O antisymmetrically"}, {"frequency_cm-1": 1290, "symmetry": "E2g", "relative_intensity": null, "raman_active": true, "kinetic_energy": "B 73%, O 27%", "motion": "stretches B–O antisymmetrically"}]}, "structure": {"cell": {"a": 4.887, "c": 9.372}, "sites": [["Ba", "2b", 0, 0, 0], ["Al", "2c", "1/3", "2/3", 0.25], ["B", "2d", "2/3", "1/3", 0.25], ["O", "6h", 0.3829, 0.0555, 0.25], ["F", "4f", "1/3", "2/3", 0.0538]], "relaxed_in": "r²SCAN", "starting_structure": "a calculated one from the Materials Project"}, "ground_state": {"method": "r²SCAN", "program": "dft", "energy_above_hull_meV_per_atom": 0, "magnetic_order": "none"}, "notes_on_the_results": {"notes": ["The Born charges, as means over directions and each element's atoms, are 2.71 for Ba, 2.85 for Al, 2.12 for B, −1.74 for O and −1.23 for F. A line's dipole needn't follow from the mean Born charges, since their principal values run from 0.79 to 2.78 for B and from −2.48 to −1.23 for O."]}, "run_times": {"this_property": ["r²SCAN DFPT Γ-point phonons, permittivity and Born charges with their ground state (16 atoms, 75 k-points, further k-points of its own for the field's response): 21 s on 16 vCPUs (AMD EPYC)."]}}